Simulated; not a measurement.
{"formula": "LaTiO3", "space_group": "R-3c", "property": "Bader charges", "method": {"name": "r²SCAN+U (U = 1.4 eV on Ti), with Bader's analysis of the density", "program": "our DFT code", "known_error": "In our tests on over 100 crystals, our DFT code's and VASP's mean charges of an element differed by 0.01 e in the median, and by about 0.3 e at most, in perchlorates, where our DFT code's match a calculation with all the electrons."}, "notes": ["A Bader charge is not an oxidation state: in a salt it's usually smaller, and in an alloy it also counts how the atoms share the space.", "Our own script averages the atoms' charges, and gives any maximum of the density on a bond between two like atoms of a non-metal or metalloid to those atoms.", "The remaining notes are on the crystal's structure and ground state.", "r²SCAN+U can choose the wrong magnetic order, or give one to a crystal that really has none.", "A U can give moments to a compound with one d electron that really has none, as it does the metal SrVO₃, and VO₂, whose ions really pair."], "structure": {"cell": {"a": 5.749, "c": 13.13}, "sites": [["La", "6a", 0, 0, 0.25], ["Ti", "6b", 0, 0, 0], ["O", "18e", 0.4184, 0, 0.25]], "relaxed_in": "r²SCAN+U (U = 1.4 eV on Ti)", "starting_structure": "a calculated one from the Open Quantum Materials Database"}, "values": {"mean_charges_e": {"La": 2.11, "Ti": 2.04, "O": -1.38}, "mean_basin_volumes_Å3": {"La": 17.8, "Ti": 7.8, "O": 12.4}}, "ground_state": {"method": "r²SCAN+U", "program": "our DFT code", "energy_above_hull_meV_per_atom": 11, "magnetic_order": "antiferromagnetic"}, "notes_on_the_results": {"notes": ["The remaining notes are on the crystal's structure and ground state.", "The crystal lies 11 meV per atom above another structure of this formula, a measured one (COD 1532652) in space group Pnma."]}, "run_times": {"this_property": ["Our DFT code, r²SCAN+U single point with Bader charges (10 atoms, 432 k-points, spin-polarised): 19 s on 16 vCPUs (AMD EPYC)."]}}